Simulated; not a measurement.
{"formula": "InGa7N8", "space_group": "Cm", "property": "barrier to an ion's migration", "of": {"ion": "In", "charge": 3, "mechanism": "vacancy", "path": "the easiest"}, "method": {"name": "a search for hops in the learned potential PET-MAD, which gave no path to be calculated in r²SCAN", "program": "UPET 0.3.1 and ASE 3.30", "known_error": "Ions with a charge of over 2, whose supercells err more, weren't tested against measurements, but plain r²SCAN missed 15 measured barriers of other vacancies by 0.12 eV on average."}, "notes": ["The search ran in the learned potential PET-MAD, in a supercell of 64 atoms that repeats every 10.0 Å, with the crystal's lattice held. The potential has no notion of charge.", "Every barrier, place, length and energy here, but the perfect crystal's, comes from structures that the learned potential relaxed and DFT didn't.", "Within one search, any second potential only recalculates the energies, with no atom moved, and its figures aren't given here.", "The remaining notes are on the crystal's structure and ground state.", "The gap in r²SCAN is typically 20 to 30% too narrow, by our tests."], "structure": {"cell": {"a": 10.509, "b": 6.455, "c": 7.669, "beta": 133.15}, "sites": [["In", "2a", 0, 0, 0], ["Ga", "2a", 0.0865, 0, 0.6668], ["Ga", "2a", 0.501, 0, 0.0054], ["Ga", "2a", 0.578, 0, 0.6665], ["Ga", "4b", 0.2498, 0.2524, 0.5026], ["Ga", "4b", 0.3363, 0.2496, 0.1729], ["N", "2a", 0.2018, 0, 0.0009], ["N", "2a", 0.2747, 0, 0.6686], ["N", "2a", 0.69, 0, 0.0039], ["N", "2a", 0.7544, 0, 0.6489], ["N", "4b", 0.0246, 0.2636, 0.1807], ["N", "4b", 0.4376, 0.2522, 0.5038]], "relaxed_in": "r²SCAN", "starting_structure": "an ordered model of a disordered alloy, made by putting other elements into a structure from the Materials Project or the Crystallography Open Database and relaxing it with the learned potential PET-OMat"}, "values": {"barrier_eV": null}, "ground_state": {"method": "r²SCAN", "program": "dft", "energy_above_hull_meV_per_atom": 30, "magnetic_order": "none"}, "notes_on_the_results": {"notes": ["No barrier is given, since the search in the learned potential found no path through the crystal among the hops of up to 7.5 Å that it screened. It dropped 3 of those, for lying over about 5 eV halfway or for sliding to another resting place. Longer hops weren't tried."]}, "run_times": {"this_property": ["The learned potential PET-MAD, relaxations and nudged elastic bands for a vacancy's hops (63 atoms, minima and saddles relaxed again with 319 atoms): 8.0 min on 16 vCPUs (Intel Xeon)."]}}